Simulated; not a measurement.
{"material": "amorphous Sr₅₀Zr₅₀ oxide", "nominal_atomic_percent": {"O": 60.0, "Sr": 20.0, "Zr": 20.0}, "how_its_cells_were_made": "The learned potential PET-MAD-S 1.6 cooled 6 melts of about 100 atoms (starting temperature 3900 to 4300 K) at 86 to 280 K/ps, with its pressure corrected to DFT's, to 45% of their starting temperature, and then to 300 K in a few ps. VASP, in r²SCAN+rVV10 without spin, then relaxed each glass's atoms and volume at 0 K. Springs kept the hot anions from pairing. So fast a quench leaves more disorder than a real glass has, and the composition may really crystallise or unmix.", "cell": "Number 4 of 6. One cell's values scatter about the glass's.", "atoms_in_the_cell": {"O": 60, "Sr": 20, "Zr": 20}, "structure": {"method": "A learned potential's quench, last relaxed in r²SCAN+rVV10 by our DFT code.", "cubic_cell_side_angstrom": 11.495, "positions_angstrom": {"O": [[5.17, 2.87, 4.92], [3.44, 10.52, 2.17], [3.08, 7.42, 10.14], [6.52, 7.32, 10.09], [10.6, 8.44, 7.34], [5.33, 11.07, 7.19], [0.32, 2.53, 2.54], [4.52, 10.33, 4.7], [4.04, 10.58, 10.69], [1.1, 1.15, 9.35], [0.4, 8.07, 11.07], [8.71, 1.96, 9.75], [3.14, 4.81, 4.16], [10.61, 5.36, 1.61], [8.39, 9.51, 6.16], [8.54, 4.84, 9.77], [2.36, 10.66, 8.2], [8.06, 4.61, 2.78], [7.41, 7.36, 1.47], [8.3, 6.39, 7.33], [10.86, 10.51, 9.51], [3.13, 4.35, 7.31], [6.26, 0.71, 11.24], [0.45, 8.02, 4.67], [3.83, 7.59, 4.13], [5.51, 2.03, 1.98], [7.32, 0.05, 4.64], [5.9, 4.35, 10.21], [4.17, 1.78, 8.66], [7.45, 10.17, 8.9], [9.24, 2.48, 1.27], [9.39, 7.59, 4.51], [0.52, 10.81, 0.82], [8.2, 1.81, 6.89], [9.03, 10.66, 0.83], [4.23, 7.74, 1.59], [6.72, 3.85, 7.79], [6.78, 5.88, 4.96], [10.08, 10.8, 4.12], [10.96, 5.05, 4.25], [1.42, 6.94, 2.21], [6.01, 8.26, 6.64], [9.29, 2.23, 4.2], [4.99, 5.92, 8.28], [10.27, 8.18, 1.78], [0.84, 10.54, 5.75], [1.38, 1.7, 6.58], [10.46, 3.73, 7.51], [3.19, 4.52, 9.94], [2.97, 7.62, 7.3], [6.56, 8.43, 4.01], [9.24, 8.57, 10.23], [0.66, 3.27, 11.23], [5.19, 5.19, 2.39], [2.79, 4.52, 1.42], [0.81, 5.97, 8.7], [3.06, 1.42, 0.16], [2.82, 2.07, 3.19], [10.16, 11.23, 6.99], [6.1, 10.41, 1.88]], "Sr": [[9.12, 6.52, 0.02], [10.61, 1.21, 11.09], [7.1, 9.52, 11.21], [0.99, 8.56, 8.87], [7.82, 0.81, 2.3], [3.84, 1.11, 6.04], [2.44, 9.05, 0.5], [4.5, 6.0, 5.87], [8.46, 9.3, 2.83], [1.02, 5.76, 11.43], [2.59, 9.02, 5.54], [6.64, 0.83, 8.8], [0.93, 0.03, 3.09], [1.1, 3.42, 8.66], [10.73, 6.02, 6.73], [1.25, 3.44, 4.81], [7.42, 3.57, 5.3], [7.24, 3.01, 0.07], [4.82, 8.85, 8.69], [4.76, 6.07, 11.36]], "Zr": [[11.07, 6.84, 3.14], [0.64, 0.16, 7.53], [9.03, 0.66, 5.45], [4.65, 3.81, 8.7], [4.74, 0.34, 0.98], [10.62, 9.51, 0.15], [4.4, 3.28, 3.2], [8.76, 3.28, 8.35], [10.62, 9.35, 5.49], [2.8, 6.12, 8.59], [4.82, 9.2, 2.96], [6.24, 10.14, 5.76], [2.99, 0.52, 9.7], [7.71, 7.52, 5.79], [6.99, 5.85, 8.88], [9.29, 9.66, 8.5], [1.87, 2.8, 1.16], [10.02, 3.66, 2.63], [3.2, 6.28, 2.77], [6.86, 6.16, 2.92]]}}, "density": {"method": "The volume that VASP's r²SCAN+rVV10 gave after the learned potential's quench.", "known_error": "It was 4% from the measured density (root mean square) in 45 oxide glasses and dense films.", "g_per_cm3": 4.96}, "thermal_conductivity": {"method": "Calculated by the harmonic theory of Allen and Feldman, in r²SCAN+rVV10 without spin, by our plane-wave PAW DFT code. That relaxed the cell's atoms again at its volume, to 0.003 eV/Å, and found its force constants by perturbation theory, at 500 eV and Γ. They were interpolated to 4×4×4 wavevectors, with the long-ranged forces of the Born charges. A mode's diffusivity sums its couplings to the others by the heat flux, and we gave that sum's delta function a Gaussian's standard deviation of 0.92 meV, which is four spacings of the lower half of the modes. The modes have Bose–Einstein statistics, and the structure is frozen at every temperature. Anharmonicity, the long free paths of sound waves, any electrons' heat and a film's interfaces are left out.", "known_error": "It usually reads low, and it failed its check on films. For about 55 bulk oxide glasses at room temperature, it gave a median 0.8 of the measured value, and 0.65 to 1.1 for eight in ten. About a quarter of those were measured as diffusivities, which we multiplied by our own heat capacities. For 19 oxide and nitride films the median was 0.8 too, but that range was 0.5 to 1.6, and it predicted the changes between one laboratory's films no better than assuming none. In–Zn and In–Ga–Zn oxides read 0.45 to 0.75, and no oxide of Hf or Zr could be checked. Other temperatures are nearly unchecked, and the cold values can be much lower still, as Si₃N₄'s was at 100 K.", "cautions": ["Some of these results are doubtful; see the notes after them."], "at_300_k_w_per_m_k": 0.775, "along_x_y_and_z_at_300_k_w_per_m_k": [0.787, 0.798, 0.739], "by_temperature_w_per_m_k": {"100 K": 0.439, "150 K": 0.578, "200 K": 0.671, "250 K": 0.733, "300 K": 0.775, "400 K": 0.825, "500 K": 0.853, "600 K": 0.868}, "notes_on_the_results": {"cautions": ["In this cell, the Bragg reflections are near or over our limit for a glass, so there may be some crystalline order."]}}, "dielectric_response": {"method": "Perturbation theory in r²SCAN+rVV10 by our DFT code, on a shifted 2×2×2 mesh, with the ions' part from the harmonic modes at Γ. One soft mode can dominate that part in a cell.", "known_error": "These weren't themselves checked against measurements. In 356 oxide cells both constants were a median 2% above those of a method in VASP, whose static constant erred by about 25% against measured oxides. That one was 1.6 to 1.8 times too high for five of nine films with much La or Zr, and only 0.4 to 0.6 of the four highest measured constants, those of Nb₂O₅, SrTa₂O₆, LaLuO₃ and a bismuth borate.", "electronic_dielectric_constant": 3.8, "static_dielectric_constant": 16.9, "mean_born_charges_e": {"O": -2.38, "Sr": 2.52, "Zr": 4.61}}, "notes_on_the_results": {"remarks": ["1 of the 6 melts showed Bragg peaks at first, and ended amorphous only when cooled again, faster."]}, "run_times": ["r²SCAN+rVV10 relaxation, perturbation theory with a field and Allen–Feldman sums in our DFT code (100 atoms): 713 s on 16 vCPUs (AMD EPYC)."]}